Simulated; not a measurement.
{"formula": "HfTeSe", "space_group": "P2_1/m", "property": "optical response and colour of a metal", "method": {"name": "r²SCAN+rVV10", "program": "dft", "known_error": "In our tests on 21 metals, its reflectance near 633 nm missed the measured one by 4 percentage points in the median, but by 19 to 28 in copper, TiN and AuAl₂, and in an earlier test by 38 in VN."}, "notes": ["The spectrum is that of independent particles, without local fields or spin–orbit coupling. The free electrons' damping isn't calculated, but taken as 0.1 eV. The transitions between bands are smeared by 0.1 eV, and their lifetimes, which would smooth peaks and dips, are left out.", "A reflectance is a flat surface's at normal incidence, and the colour is that of its mirror reflection in daylight. They and ε are means over polarisations. The film is free-standing and has that mean ε, and the sunlight is AM1.5G. The sphere is far smaller than the wavelength, and a value for a range is a mean over photon energy. The dip is the lowest clear local minimum from 390 to 750 nm, and its place is only rough.", "Local fields would change ε most for light polarised perpendicular to its layers."], "caution": "The crystal's structure or ground state is in some doubt; see the notes after the results.", "values": {"unscreened_plasma_energy_of_free_electrons_eV": null, "polarisation_of_plasmon_and_onset": "none, as they are those of the mean ε", "lowest_plasmon_eV": null, "interband_onset_eV": 0.98, "reflectance_percent": {"450 nm": 28, "550 nm": 49, "633 nm": 49, "650 nm": 49}, "permittivity_at_633_nm": {"ε1": 5.4, "ε2": 21}, "dip_in_reflectance": {"wavelength_nm": 390, "reflectance_percent": 22}, "interband_ε2": {"0.5 eV": 0.17, "0.75 eV": 0.46, "1 eV": 1.1, "1.25 eV": 4.0, "1.5 eV": 13, "2 eV": 20, "3 eV": 4.5, "5 eV": 9.1}, "colour_CIELAB": {"L*": 74, "a*": -5, "b*": 21, "C*": 21}, "sunlight_absorbed_by_an_opaque_piece_percent": 59, "daylight_through_a_10_nm_film_percent": 35, "width_of_hyperbolic_range_eV": 0.0, "absorption_of_a_small_sphere_in_water_um2_per_um3": {"400 to 700 nm": 19, "700 to 1350 nm": 1.6}, "mean_interband_ε2_from_800_to_2500_nm": 3.3}, "structure": {"cell": {"a": 6.692, "b": 3.868, "c": 6.633, "beta": 91.86}, "sites": [["Hf", "2e", 0.2409, 0.25, 0.0043], ["Te", "2e", 0.592, 0.25, 0.2668], ["Se", "2e", 0.9085, 0.25, 0.7696]], "relaxed_in": "r²SCAN+rVV10", "starting_structure": "a calculated one from the Alexandria database"}, "ground_state": {"method": "r²SCAN+rVV10", "program": "dft", "energy_above_hull_meV_per_atom": 10, "magnetic_order": "none"}, "notes_on_the_results": {"notes": ["In this method it is a semimetal, whose few free carriers depend on how the Fermi level is smeared. Their plasma energy comes out about 0.2 eV (0.2 along b, 0.2 along a and 0.1 along c), which is too rough to count as a value, and the plasmon gets none either.", "Up to 8 eV, the mean ε₂ of the transitions between bands has local peaks of 22 at 1.8 eV and 10 at 5.6 eV. It first reaches 1 at 0.98 eV.", "At 633 nm, by axis, ε is −2.1 + 26i along b, 8.0 + 6.9i along c and 10 + 30i along a. Depending on the polarisation, the reflectance runs from 31 to 59%, a contrast of 28 points.", "Between 0.5 and 5 eV, a small sphere of it in water absorbs with its most prominent peak at 2.64 eV, where its cross-section for each volume is 31 μm² per μm³ and ε is −0.82 + 5.0i for the polarisation that absorbs most. The sphere's plasmon needs ε₁ near −3.5 and a small ε₂.", "From 5.74 eV to 6.78 eV, ε₁ is negative for one polarisation and positive for another, and that is the widest of several such stretches. But to count as hyperbolic it has to be larger in size than ε₂ in both, and no such range is 0.05 eV wide. Within that stretch it comes nearest at 6.25 eV, where ε is −1.5 + 7.5i along b and 2.0 + 9.6i at 22° from c.", "The remaining notes are on the crystal's structure and ground state.", "The ground state's bands, in r²SCAN+rVV10, touch or overlap only slightly, and that functional can close a real gap.", "Spin–orbit coupling takes the ground state's density of states at the Fermi level from 0.02 to 0.04 per eV per atom."]}, "run_times": {"this_property": ["r²SCAN+rVV10 single point with independent-particle optics (6 atoms, 350 k-points, 175-point k-mesh for the optics, 116 bands, k·p interpolation between the k-points): 2.0 min on 4 vCPUs (Intel Xeon)."]}}